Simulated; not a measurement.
{"material": "A free film of polar orthorhombic (Pca2₁) Hf0.5Zr0.5O2 with (110) faces, 8 layers of cations thick, at its crystal's own lattice, with 1 × (HCl taken up) on each face of the cell", "series": ["A free film of polar orthorhombic (Pca2₁) Hf0.5Zr0.5O2 with (110) faces, 8 layers of cations thick, at its crystal's own lattice, with both faces ended alike. What changes is the ending.", "A free film of a compound in the phase polar orthorhombic (Pca2₁) with (110) faces, 8 layers of cations thick, at its crystal's own lattice, with 1 × (HCl taken up) on each face of the cell. What changes is the compound.", "A free film of Hf0.5Zr0.5O2 with faces that come from the fluorite cube's {110}, 8 layers of cations thick, at its crystal's own lattice, with 1 × (HCl taken up) on each face of the cell. What changes is the phase and its face.", "A free film of polar orthorhombic (Pca2₁) Hf0.5Zr0.5O2 with (110) faces, 8 layers of cations thick, at its crystal's own lattice, with n × (HCl taken up) on each face of the cell. What changes is the number n."], "method": "Plane-wave PAW DFT in VASP 6.6.1, with static nuclei and a 600 eV cutoff, on a neutral periodic film of Zr8Hf8O32Cl2H2 with 14 Å of vacuum and a dipole correction. It was cut from the crystal's r²SCAN+rVV10 structure (indexed on a cell of 5.249, 5.038 and 5.061 Å at 90.0°, 90.0° and 90.0°), with a face of 5.061 × 7.274 Å at 90.0°. Hf and Zr fill alternate planes, which cross the film. Energies are on a 2×1 k-mesh that is shifted off Γ. Levels are on a 2×2 one with Γ, which can miss a band's edge, and so are HSE06's energies, as differences from r²SCAN+rVV10's. One-shot HSE06 is HSE06's energy and levels on r²SCAN+rVV10's orbitals, without self-consistency. There is no vibrational energy, substrate or electrode. The learned potential PET-MAD, with an electrostatic term of ours, relaxed 423 arrangements of a face on 1 cut of the crystal, with the inside held, and then 36 whole films. With its steps, r²SCAN+rVV10 relaxed 1 structure. No larger cell was searched, and no other phase unless the film fell into it. Every atom was free, with no symmetry. The other functionals' values are single points on that structure and on its crystal's. By our own marks, a film keeps its phase if at most a twentieth of its middle layers' bonds break, as few are new, and as vectors they lie within 0.35 Å of the crystal's on average. A bond that moves by over 1.2 Å counts as broken.", "known_errors": ["We have no measured energy for this sort of ending.", "The crystals' ionisation energies in HSE06, one-shot or self-consistent, against 9 from photoemission on oxides and GaN: 7% off on average (our mark is 10%), and 3 are too large in size; the changes between them are 71% off (mark 50%), and 24 of 27 go the right way. This missed our marks.", "A search with twice the effort, from another seed, found a lower form, by over 0.02 J/m², in 3 of 34 films with an ending or moved ions that keep their phase. The largest gain was 0.09 J/m², or 8% of their mean surface energy.", "The records give the forms so found, but a film with no such start may have missed as much.", "With hydrogen on the faces, the levels depend on which of several nearly tied arrangements is lowest. In 33 of our first 94 watered films with several forms, those within 0.1 eV of each other differed by over 0.5 eV in the vacuum's step, and by up to 1.9 eV, or 30% of an ionisation energy.", "In PBEsol, Quantum ESPRESSO's energies for each area differ from VASP's by 1.1% on average, in 82 of our bare films.", "On average over the 306 of our bare Hf0.5Zr0.5O2 films that had both, one-shot HSE06 differs from self-consistent HSE06 by 0.2% in the energy for each area, +0.05 eV (+0.6%) in the ionisation energy and +0.13 eV (+2.4%) in the gap."], "thickness_at_the_crystal's_density_nm": 1.45, "r²SCAN+rVV10_phase": "Of the 78 bonds that its middle has as cut, it has broken 0, and it has made 0 new. As vectors they lie 0.07 Å from the crystal's. The coordination there is 6.8. So it keeps its phase.", "energies": {"about": "The film's energy over that of its crystal and the gases, for the area of its two faces, so it's their mean. The cell takes up 2 HCl, as free molecules at 0 K.", "surface_energy_J_per_m2": {"r²SCAN+rVV10": 0.751, "r²SCAN": 0.575, "PBEsol": 0.533, "LDA": 0.614, "one-shot HSE06": 0.482, "spread_as_percent_of_the_main_value": 36}, "the_compound's_usual_phase": "monoclinic (P2₁/c)", "the_film's_energy_over_that_phase's_crystal_and_the_gases_meV_per_cation": {"r²SCAN+rVV10": 255.1, "r²SCAN": 220.6, "PBEsol": 208.8, "LDA": 220.1, "one-shot HSE06": 205.1}, "its_own_crystal's_part_of_that_meV_per_cation": {"r²SCAN+rVV10": 39.3, "r²SCAN": 55.3, "PBEsol": 55.8, "LDA": 43.9, "one-shot HSE06": 66.7}, "coverage": "2.72 × (HCl taken up) per nm²", "energy_of_the_change_from_the_bare_film_eV": {"for": "each (HCl taken up)", "r²SCAN+rVV10": -2.783, "r²SCAN": -2.636, "PBEsol": -2.432, "LDA": -2.689, "one-shot HSE06": -2.552, "methods_agree_on_the_sign": "yes"}}, "r²SCAN+rVV10_stress": {"about": "The film's stress beyond its crystal's, as the mean of its two faces. It's positive where a face would shrink, and x is along the cell's first axis.", "surface_stress_N_per_m": {"xx": -1.53, "yy": 0.65, "xy": -0.01}}, "r²SCAN+rVV10_polarisation": {"cations'_mean_shift_against_the_anions_along_x_y_and_the_normal_A": {"in_the_crystal": [-0.289, 0.0, 0.0], "in_the_film's_middle": [-0.274, 0.0, 0.0]}, "about_that_shift": "The film's is the crystal's, plus the mean change in each middle cation's offset from the centre of the 8 anions that are its nearest in the unstrained crystal.", "that_shift_in_the_middle_along_the_crystal's_as_percent_of_it": 95}, "levels_eV": {"the_top's_vacuum_over_the_bottom's": {"r²SCAN+rVV10": 0.0, "r²SCAN": 0.0, "PBEsol": 0.0, "LDA": 0.0}, "about_the_edges": "Against the vacuum beside each face. The film's own edges are its last filled and first empty levels, wherever in the film they lie. The crystal's edges are those of the bulk, placed by the mean potential at the middle layers' cations, so they leave out surface states and confinement.", "the_film's_own_edges": {"r²SCAN+rVV10": {"top": {"ionisation_energy": 7.97, "electron_affinity": 3.51}, "bottom": {"ionisation_energy": 7.98, "electron_affinity": 3.52}, "gap": 4.46}, "one-shot HSE06": {"top": {"ionisation_energy": 8.72, "electron_affinity": 3.03}, "bottom": {"ionisation_energy": 8.73, "electron_affinity": 3.04}, "gap": 5.69}}, "the_crystal's_edges": {"r²SCAN+rVV10": {"top": {"ionisation_energy": 8.11, "electron_affinity": 3.53}, "bottom": {"ionisation_energy": 8.12, "electron_affinity": 3.54}, "gap": 4.58}, "one-shot HSE06": {"top": {"ionisation_energy": 8.87, "electron_affinity": 3.04}, "bottom": {"ionisation_energy": 8.87, "electron_affinity": 3.04}, "gap": 5.83}}, "change_in_the_crystal's_ionisation_energy_from_the_bare_film_as_the_faces'_mean": {"r²SCAN+rVV10": 1.96, "one-shot HSE06": 1.96, "methods_agree_on_the_sign": "yes"}}, "r²SCAN+rVV10_structure": {"about": "Coordinations are Hoppe's effective ones, with their weighted bond lengths. An anion's charge is Bader's, with its hydrogens'. A face's anions are those down to 1.2 Å under its outer layer of cations.", "space_group_within_0.05_A": "P2_1", "its_cut_leaves_two_like_faces": true, "the_crystal": {"coordination": 6.8, "bond_A": 2.139, "bader_charge_e": 2.67, "anions": ["4 O on 3 cations at 2.11 Å, -1.33 e", "4 O on 4 cations at 2.18 Å, -1.34 e"]}, "layers_of_cations_from_the_top": {"coordination": [5.9, 6.6, 6.8, 6.8, 6.8, 6.8, 6.6, 5.9], "bond_A": [2.134, 2.133, 2.135, 2.138, 2.138, 2.135, 2.133, 2.134], "bader_charge_e": [2.62, 2.67, 2.67, 2.67, 2.67, 2.67, 2.67, 2.62]}, "spacings_between_them_A": [1.455, 2.127, 1.546, 2.081, 1.546, 2.128, 1.453], "their_changes_from_the_crystal's_percent": [-7.7, 3.3, -1.9, 1.1, -1.9, 3.4, -7.8], "each_face's_anions_and_any_foreign_ones_inside": {"top": ["1 Cl on 1 cation at 2.44 Å, -0.69 e", "4 O on 3 cations at 2.10 Å, -1.30 e", "1 OH on 2 cations at 2.19 Å, -0.70 e"], "bottom": ["1 Cl on 1 cation at 2.44 Å, -0.69 e", "4 O on 3 cations at 2.10 Å, -1.30 e", "1 OH on 2 cations at 2.19 Å, -0.70 e"]}, "cell_A": [[5.061, 0.0, 0.0], [0.0, 7.274, 0.0], [0.0, 0.0, 31.2]], "fractional_positions": {"Cl": "0.8306 0.8431 0.7751; 0.3299 0.4033 0.2249", "H": "0.1028 0.0615 0.7360; 0.6032 0.1848 0.2640", "O": "0.0933 0.1440 0.7117; 0.5020 0.5098 0.7088; 0.9831 0.5073 0.7010; 0.5903 0.0149 0.6886; 0.0944 0.8050 0.6696; 0.4946 0.3036 0.6403; 0.9943 0.2724 0.6401; 0.5819 0.6987 0.6398; 0.0948 0.6037 0.5942; 0.4977 0.0053 0.5938; 0.9980 0.9822 0.5894; 0.6076 0.4896 0.5652; 0.1103 0.2788 0.5512; 0.4953 0.7830 0.5268; 0.6050 0.1592 0.5231; 0.9953 0.7633 0.5228; 0.4956 0.4829 0.4772; 0.1051 0.0870 0.4769; 0.9954 0.4632 0.4732; 0.6107 0.9675 0.4488; 0.1076 0.7566 0.4348; 0.4982 0.2640 0.4106; 0.9979 0.2410 0.4063; 0.5950 0.6425 0.4058; 0.0822 0.5474 0.3603; 0.4950 0.9739 0.3599; 0.9952 0.9427 0.3597; 0.5952 0.4414 0.3303; 0.0904 0.2314 0.3113; 0.4836 0.7390 0.2990; 0.0024 0.7367 0.2913; 0.5936 0.1024 0.2883", "Zr": "0.7441 0.7394 0.7023; 0.2544 0.0411 0.6490; 0.7466 0.2389 0.5843; 0.2435 0.5287 0.5314; 0.7437 0.7175 0.4686; 0.2468 0.0073 0.4157; 0.7550 0.2052 0.3510; 0.2445 0.5070 0.2978", "Hf": "0.7418 0.2851 0.6932; 0.2477 0.5324 0.6532; 0.7454 0.7564 0.5815; 0.2457 0.0103 0.5353; 0.7458 0.2358 0.4647; 0.2457 0.4898 0.4185; 0.7480 0.7139 0.3468; 0.2424 0.9612 0.3068"}}, "run_times": ["a crystal's r²SCAN+rVV10 relaxation in VASP, with steps from PET-MAD, 2 runs (12 atoms): 219 to 255 s each on 16 vCPUs (AMD EPYC).", "a search of the faces with the learned potential PET-MAD, 5 runs (48 to 52 atoms): 135 to 383 s each on 16 vCPUs (AMD EPYC, Intel Xeon).", "a film's r²SCAN+rVV10 relaxation in VASP, with steps from PET-MAD, 2 runs (48 to 52 atoms): 415 to 500 s each on 16 vCPUs (AMD EPYC).", "relaxations with the learned potential PET-MAD, 4 runs (48 to 52 atoms): 40 to 72 s each on 8 vCPUs (AMD EPYC, Intel Xeon).", "a film's single points in VASP, in r²SCAN+rVV10, r²SCAN, PBEsol and the LDA, with Bader's charges by critic2, 2 runs (48 to 52 atoms): 600 to 775 s each on 16 vCPUs (AMD EPYC).", "a film's one-shot HSE06 single point in VASP, after one in r²SCAN+rVV10, 2 runs (48 to 52 atoms): 728 to 772 s each on 16 vCPUs (AMD EPYC).", "a crystal's single points in VASP, in r²SCAN+rVV10, r²SCAN, PBEsol and the LDA, with Bader's charges by critic2 (12 atoms): 133 s on 8 vCPUs (AMD EPYC).", "a crystal's one-shot HSE06 single point in VASP, after one in r²SCAN+rVV10, 3 runs (12 atoms): 177 to 210 s each on 8 vCPUs (AMD EPYC).", "a crystal's single points in VASP, in r²SCAN+rVV10, r²SCAN, PBEsol and the LDA, with Bader's charges by critic2, 2 runs (12 atoms): 215 to 322 s each on 16 vCPUs (AMD EPYC).", "a film's HSE06 single point in VASP, after one in r²SCAN+rVV10 (48 atoms): 4,729 s on 32 vCPUs (AMD EPYC).", "a crystal's HSE06 single point in VASP, after one in r²SCAN+rVV10 (12 atoms): 884 s on 32 vCPUs (AMD EPYC).", "a molecule's r²SCAN+rVV10 relaxation in VASP, and its single points in the other functionals (2 atoms): 239 s on 16 vCPUs (AMD EPYC)."]}